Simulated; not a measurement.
{"step": "HCO* → CH* + O*", "face": "PtSi(011)", "about": "Part of a network of reactions for the thermal atomic layer deposition of PtSi on itself. The slab was cut from the crystal at rev-vdW-DF2's lattice (a = 5.657, b = 3.626, c = 5.967 Å), and is 8.2 Å thick, with its lowest 50% of atoms held and Si outermost. In rev-vdW-DF2 it had the lowest surface energy of 37 endings of 9 low-index faces that aren't polar, each in its smallest cell, at chemical potentials midway between those of the film's equilibria with its two neighbouring solids. In rev-vdW-DF2's tests of this slab with Cl, CO and an adatom, a finer k-mesh than the energies' moved an energy of adsorption by up to 0.02 eV (1.4%), and more held layers by 0.11 eV (9.7%), where the percentages are of those energies' mean size.", "method": "Plane-wave PAW DFT in our DFT code. rev-vdW-DF2 made the structures and vibrations, from starts that learned potentials proposed, and r²SCAN+rVV10, optB88-vdW and RPBE are single points on those structures. optB88-vdW is close kin to rev-vdW-DF2, so their agreement shows little, and RPBE has no dispersion, so it binds large fragments too weakly. A star marks what is adsorbed. Each fragment is alone in its cell on a clean face, where a film that grows is crowded and rough. Energies are electronic, with no zero-point energy unless they say so. The slab is Pt48Si48, with its lowest 48 atoms held, in a cell of 1.58 nm² by 22.5 Å, with a dipole correction. Its k-mesh is 2×2 shifted for structures and 2×2 shifted for energies, which are extrapolated from a Gaussian smearing of 0.2 eV. Each energy had a search for lower electronic states. rev-vdW-DF2's also tested for a magnet, and the other methods have spin only where it found one. Wavenumbers are with the slab held still, so by the reduced mass the stretch of a bond to one of its atoms is too low, by up to about half where that atom is much the lighter. Reactants and products are each at their lowest found, and apart, from runs that aren't among those timed here. Atoms count as bonded within 1.22 times the sum of their covalent radii plus 0.1 Å, and hollows of different stacking aren't told apart.", "search": "The learned potential PET-MAD began 18 scans and 40 guesses with the bonds half made, and refined the lowest, which it also tried at 24 other places. Another learned potential climbed from 32 copies of the lowest tops. DFT tried 3 of the lowest paths, and a lower one may exist. Moves between sites and conformers are taken to be faster than the step. One calculator jumped between all these structures, which is the likely cause of any warning on its trajectory's energy.", "known_errors": ["Against 15 barriers of small molecules on Ru, Rh, Ir and NiAl, derived from measurements (three are those of functionals that match molecular beams, one of them RPBE), the mean absolute error was 0.41 eV (46% of the mean size) in rev-vdW-DF2, 0.50 (55%) in r²SCAN+rVV10, 0.35 (39%) in optB88-vdW and 0.16 (18%) in RPBE. On average rev-vdW-DF2 put the 7 from the gas 0.56 eV (77%) too low, the 5 splittings on the surface 0.29 eV (31%) too low and the 3 recombinations 0.28 eV (22%) too high. In rev-vdW-DF2, 29 differences between them of over 0.2 eV (0.87 on average) were 58% off, and 86% had the right sign. So rev-vdW-DF2 missed our pass mark (0.2 eV and 25%, with differences under 50% off and 85% right in sign). RPBE met it. Trends between faces are barely tested. No measured case had a halogen, a precursor or a large ligand, or was on Mo or a silicide.", "A random 162 steps were searched again on PET-MAD alone, about three times as hard and from another seed. In rev-vdW-DF2 its top was over 0.1 eV lower (about 14% of a typical barrier) in 24, and that much higher in 11. Only 10 of the lower ones were converged saddles that lead to the products, and those were at most 0.5 eV lower.", "As a test of the program alone, VASP made r²SCAN+rVV10 single points on the same structures for 1099 steps of smaller fragments without spin. Its barriers differed from our DFT code's by a mean 0.004 eV (0.6% of their mean size), and by at most 0.03."], "outcome": "The top is a saddle that was converged on DFT's forces, with a negative curvature along its mode. DFT relaxations from its two sides gave the structures before and after it. Those could stop at 0.05 eV/Å, so either may be a shelf and no true minimum.", "top_above_the_reactants_eV": {"rev-vdW-DF2": 1.27, "r²SCAN+rVV10": 1.35, "optB88-vdW": 1.2, "RPBE": 1.26, "range": "0.15 eV, 12% of their mean size (0.15 eV without RPBE)"}, "reaction_energy_eV": {"rev-vdW-DF2": 0.17, "r²SCAN+rVV10": 0.06, "optB88-vdW": 0.01, "RPBE": 0.19, "range": "0.18 eV, 167% of their mean size (0.16 eV without RPBE)", "signs": "too near zero to tell"}, "rates": {"about": "By transition-state theory, at kT/h over the highest in free energy of the top and the two sides, with no tunnelling, diffusion or count of equivalent paths. Where two fragments meet, a constant is per site, and is to be multiplied by both coverages. The adsorbate's atoms vibrate harmonically on a rigid slab, with imaginary modes and those under 50 cm⁻¹ raised to that, which understates the entropy of what is loosely bound.", "°C": [200, 300, 400], "forward": {"rev-vdW-DF2_zero_point_change_to_the_top_eV": -0.08, "rev-vdW-DF2_prefactor_over_the_top_at_300_°C_per_s": "1.8e+13", "log10_rate_constant_per_s": {"rev-vdW-DF2": [0.4, 2.7, 4.3], "r²SCAN+rVV10": [-0.4, 2.1, 3.8], "optB88-vdW": [1.1, 3.3, 4.9], "RPBE": [0.6, 2.9, 4.5], "range": [1.5, 1.2, 1.1], "range_without_RPBE": [1.5, 1.2, 1.1]}}, "backward": {"rev-vdW-DF2_zero_point_change_to_the_top_eV": -0.05, "rev-vdW-DF2_prefactor_over_the_top_at_300_°C_per_s": "1.7e+13", "log10_rate_constant_per_s": {"rev-vdW-DF2": [1.9, 3.9, 5.4], "r²SCAN+rVV10": [0.0, 2.4, 4.0], "optB88-vdW": [0.9, 3.1, 4.7], "RPBE": [2.3, 4.3, 5.7], "range": [2.3, 1.9, 1.7], "range_without_RPBE": [1.9, 1.5, 1.4]}}}, "in_rev-vdW-DF2": {"apart": {"HCO*": "C to 1 Pt and 1 Si; O to 1 Si", "CH*": "C to 1 Pt and 2 Si", "O*": "O to 2 Si"}, "along_the_path": {"before": {"eV_against_the_top_on_the_structures_mesh": -1.26, "parting_C1–O3_Å": 1.41, "bonded": "C to 1 Pt and 1 Si; O to 1 Si"}, "top": {"eV_against_the_top_on_the_structures_mesh": 0.0, "parting_C1–O3_Å": 2.39, "bonded": "C to 1 Pt and 1 Si; O to 1 Si"}, "after": {"eV_against_the_top_on_the_structures_mesh": -0.15, "parting_C1–O3_Å": 3.05, "bonded": "C to 1 Pt and 1 Si; O to 1 Si"}}, "at_the_top": {"bonds_to_the_slab_Å": {"C1–Si(s)": [1.8], "C1–Pt(s)": [2.08], "O3–Si(s)": [1.58]}, "own_bonds_Å": {"C1–H2": 1.09}, "bader_charge_e": -2.0, "bader_charges_e": {"C1": -0.85, "H2": 0.15, "O3": -1.3}, "work_function_eV": {"clean": 5.07, "with_it": 5.28}, "d_band_centre_of_the_bonded_atoms_when_clean_eV": -3.28, "largest_move_of_a_slab_atom_Å": 0.12, "wavenumbers_cm-1": "236i 138 188 412 562 636 810 832 3141", "structure_Å": "C1 0.00 0.00 0.82; H2 -0.20 0.55 1.74; O3 2.22 0.56 1.52; Pt(s) 0.18 0.80 -1.09; Si(s) 0.02 -1.61 0.00; Si(s) 2.40 1.01 0.02"}}, "notes_on_the_results": {"doubts": ["CH* moves an atom of the slab by 0.8 Å, so it doesn't simply lie on the face as that was cut.", "O* moves an atom of the slab by 1.6 Å, so it doesn't simply lie on the face as that was cut."]}, "run_times": ["a search for a fragment's poses with the learned potential PET-MAD (99 atoms): 199 s on 16 vCPUs (Intel Xeon).", "a search for a step's saddles with the learned potential PET-MAD (99 atoms): 1,323 s on 16 vCPUs (AMD EPYC).", "rev-vdW-DF2 search for a saddle and its ends in our DFT code, with the learned potential PET-MAD choosing the steps (99 atoms): 1,735 s on 16 vCPUs (Intel Xeon).", "rev-vdW-DF2 relaxation of a slab in our DFT code (96 atoms): 43 s on 16 vCPUs (AMD EPYC).", "rev-vdW-DF2 single point on a slab in our DFT code, with a search for lower electronic states, 3 runs (96 to 99 atoms): 43 to 395 s each on 16 vCPUs (AMD EPYC).", "r²SCAN+rVV10 single point on a slab in our DFT code, with a search for lower electronic states, 2 runs (96 to 99 atoms): 139 to 204 s each on 16 vCPUs (AMD EPYC).", "optB88-vdW single point on a slab in our DFT code, with a search for lower electronic states, 2 runs (96 to 99 atoms): 54 to 66 s each on 16 vCPUs (AMD EPYC).", "RPBE single point on a slab in our DFT code, with a search for lower electronic states, 2 runs (96 to 99 atoms): 26 to 36 s each on 16 vCPUs (AMD EPYC).", "searches for saddles and their ends with a learned potential, and not DFT (99 atoms): 23 s on one shared H100.", "rev-vdW-DF2 force constants of an adsorbate by finite differences in our DFT code (99 atoms): 1,078 s on 16 vCPUs (Intel Xeon)."]}